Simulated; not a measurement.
{"formula": "Fr2TlAuCl6", "space_group": "Fm-3m", "property": "electric field gradients and quadrupole couplings", "method": {"name": "r²SCAN+rVV10", "program": "dft", "known_error": "In our tests on 74 crystals, 83 quadrupole couplings of various elements lay typically 10% from the measured ones, and within 25% four times in five, though small ones can be far off."}, "notes": ["The gradients are for atoms at rest. Vzz is the tensor's principal value of largest size. A coupling is the size of eQVzz/h, for the isotope's tabulated quadrupole moment Q (Stone, IAEA, INDC(NDS)-0833, 2021).", "Spin–orbit coupling is left out, which can move the gradients at and beside Tl and Au. In our tests it moved some heavy elements' by next to nothing, and Bi's in Bi₂Se₃ by over half.", "The remaining notes are on the crystal's structure and ground state.", "Nearly all the compounds of Fr from which the hull is built are copies of like elements' compounds, so a missing competing phase is likelier than usual."], "caution": "The crystal's structure or ground state is in some doubt; see the notes after the results.", "values": {"sites": {"Fr": {"Vzz_1e21_V_per_m2": 0.0}, "Tl": {"Vzz_1e21_V_per_m2": 0.0}, "Au": {"Vzz_1e21_V_per_m2": 0.0}, "Cl": {"Vzz_1e21_V_per_m2": 19.3, "asymmetry": 0.0, "Vzz_axis": "along ⟨100⟩ (along its bonds to Au and Tl)", "isotope": "35Cl", "quadrupole_coupling_size_MHz": 38.0, "highest_NQR_line_MHz": 19.0}}}, "structure": {"cell": {"a": 10.574}, "sites": [["Fr", "8c", 0.25, 0.25, 0.25], ["Tl", "4a", 0, 0, 0], ["Au", "4b", 0.5, 0.5, 0.5], ["Cl", "24e", 0.2549, 0, 0]], "relaxed_in": "r²SCAN+rVV10", "starting_structure": "a guess, made by putting other elements into another crystal's structure, with its cell estimated from like compounds, by learned potentials and a fit to DFT's volumes"}, "ground_state": {"method": "r²SCAN+rVV10", "program": "dft", "energy_above_hull_meV_per_atom": 49, "magnetic_order": "none"}, "notes_on_the_results": {"notes": ["Among the atoms of Cl, Vzz lies along 3 different directions.", "By Löwdin's projections, Cl's p orbital along the axis of Vzz holds 1.63 electrons, and the two across it 1.95 each on average. These counts move charge from anions to cations, so they compare only between sites with like neighbours, and to about 0.03 electron. In our tests such counts followed large changes of a gradient, but not always those of about 10%.", "The remaining notes are on the crystal's structure and ground state.", "In our runs, under 1% of the halogen-rich crystals that began from a measured structure were metals without moments. So the real crystal may distort, split its valences or take moments, and have a gap, though HSE06 seldom opened one in such a metal's own structure."]}, "run_times": {"this_property": ["r²SCAN+rVV10 single point with electric field gradients (10 atoms, 11×11×11 k-mesh): 18 s on 16 vCPUs (Intel Xeon).", "r²SCAN+rVV10 single point with electric field gradients (10 atoms, 9×9×9 k-mesh): 46 s on 4 vCPUs (Intel Xeon).", "r²SCAN+rVV10 single point (10 atoms, 7×7×7 k-mesh): 38 s on 4 vCPUs (Intel Xeon).", "Together these used 10 vCPU-minutes."]}}